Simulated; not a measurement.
{"formula": "Cu2MgSiSeS3", "space_group": "Cm", "property": "Seebeck coefficient against doping and temperature", "of": {"carriers": "holes"}, "method": {"name": "Boltzmann equation at a constant relaxation time, on r²SCAN's bands with spin–orbit coupling", "program": "The DFT code and BoltzTraP2 26.3.1"}, "notes": ["BoltzTraP2 interpolated the bands from 414 k-points that symmetry leaves distinct, and misses further points near the edges by about 1 meV.", "Each mass is that of one parabolic band with as many holes and the same conductivity or Seebeck coefficient.", "The values without an axis are for grains of all orientations side by side. In so low a symmetry the axes are the conductivity's principal ones, which are found anew at each doping and temperature.", "While one sign of carrier conducts, the coefficient depends on how the relaxation time changes with energy, and not on its length. The second set of values has scattering in proportion to the density of states, which in doped crystals missed measurements by more, nearly always falling short, and sometimes had the wrong sign.", "Doping only moves the Fermi level in the static crystal's bands, which is crude at 10²¹ per cm³. Phonon drag and polarons are left out, and whether the crystal can be so doped or so heated isn't calculated.", "The remaining notes are on the crystal's structure and ground state.", "r²SCAN puts Cu's and Ag's filled d levels too high, so such a compound's gap is typically 0.6 to 1.1 eV too narrow, and can close."], "caution": "Some of these results are doubtful; see the notes after them.", "values": {"net_doping_per_cm3": [1e+18, 1e+19, 1e+20, 1e+21], "seebeck_coefficient_microvolt_per_K": {"300 K": [603, 406, 225, 112], "600 K": [744, 546, 352, 182], "900 K": [807, 609, 412, 223]}, "seebeck_coefficient_with_scattering_by_density_of_states_microvolt_per_K": {"300 K": [504, 309, 133, 23], "600 K": [628, 431, 239, 85], "900 K": [708, 510, 314, 140]}, "seebeck_coefficient_by_axis_microvolt_per_K": {"best conducting": {"300 K": [605, 409, 232, 124], "600 K": [753, 555, 361, 186], "900 K": [808, 610, 412, 220]}, "second": {"300 K": [592, 396, 218, 109], "600 K": [749, 552, 358, 189], "900 K": [820, 622, 425, 237]}, "third": {"300 K": [613, 415, 222, 90], "600 K": [720, 522, 328, 159], "900 K": [786, 588, 391, 206]}}, "conductivity_over_relaxation_time_1e18_per_ohm_m_s": {"300 K": [0.022, 0.22, 2.1, 17], "600 K": [0.017, 0.17, 1.7, 15], "900 K": [0.014, 0.14, 1.4, 13]}, "conductivity_over_relaxation_time_by_axis_1e18_per_ohm_m_s": {"best conducting": {"300 K": [0.028, 0.28, 2.7, 25], "600 K": [0.024, 0.24, 2.3, 22], "900 K": [0.02, 0.2, 2.0, 19]}, "second": {"300 K": [0.021, 0.2, 2.0, 16], "600 K": [0.016, 0.16, 1.6, 14], "900 K": [0.014, 0.14, 1.3, 13]}, "third": {"300 K": [0.017, 0.17, 1.7, 12], "600 K": [0.012, 0.12, 1.2, 9.5], "900 K": [0.009, 0.09, 0.89, 7.8]}}, "fermi_level_below_the_valence_band_top_eV": {"300 K": [-0.11, -0.05, 0.02, 0.13], "600 K": [-0.29, -0.17, -0.05, 0.09], "900 K": [-0.51, -0.34, -0.16, 0.04]}, "conductivity_mass_in_electron_masses": {"300 K": [1.3, 1.3, 1.3, 1.6], "600 K": [1.6, 1.6, 1.7, 1.9], "900 K": [2.0, 2.0, 2.0, 2.2]}, "seebeck_mass_in_electron_masses": {"300 K": [2.3, 2.4, 2.6, 4.1], "600 K": [3.5, 3.5, 3.6, 4.1], "900 K": [3.8, 3.8, 3.8, 3.9]}, "highest_power_factor_over_relaxation_time_1e10_W_per_m_K2_s": {"300 K": 22, "600 K": 50, "900 K": 65}, "doping_at_that_power_factor_per_cm3": {"300 K": 1e+21, "600 K": 1e+21, "900 K": 1e+21}, "seebeck_coefficient_at_that_power_factor_microvolt_per_K": {"300 K": 112, "600 K": 182, "900 K": 223}, "gap_of_these_bands_eV": 1.88}, "structure": {"cell": {"a": 7.73, "b": 7.718, "c": 6.441, "beta": 126.28}, "sites": [["Cu", "4b", 0, 0.236, 0], ["Mg", "2a", 0.4921, 0, 0.4727], ["Si", "2a", 0.9837, 0, 0.4826], ["Se", "2a", 0.3494, 0, 0.746], ["S", "2a", 0.8867, 0, 0.7336], ["S", "4b", 0.3639, 0.2769, 0.234]], "relaxed_in": "r²SCAN", "starting_structure": "a calculated one from the Open Quantum Materials Database"}, "ground_state": {"method": "r²SCAN", "program": "dft", "energy_above_hull_meV_per_atom": 15, "magnetic_order": "none"}, "notes_on_the_results": {"notes": ["The bands have a gap of 1.88 eV, against a gap of 1.89 eV without spin–orbit coupling.", "Within 0.3 eV of their top, the valence bands have maxima at Γ (one valley), at Γ (one valley, 0.02 eV lower), at the zone-boundary point k = (1, 0, −0.5) (one valley, 0.10 eV lower), at the zone-boundary point k = (1, 0, −0.5) (one valley, 0.23 eV lower) and further off at other points. Here k is in the reciprocal axes of the conventional cell. Valleys with a barrier of under 15 meV between them count as one.", "The highest power factor is sought among the dopings of 10¹⁷ to 10²¹ per cm³ that give the coefficient the carriers' own sign, and leave the Fermi level within 0.5 eV of the gap. At 300, 600 and 900 K it is still rising at one of those limits."], "on_the_method": {"known_error": "In our only tests with gaps over 1 eV in r²SCAN, on three oxides and TiCoSb, whose gaps reach 2.2 eV, it fell short of all 14 measured coefficients, typically by a third."}}, "run_times": {"this_property": ["r²SCAN+SOC single point with band energies, 3 runs (8 atoms, 60 k-points): from 20 s (bands at 72 k-points) to 46 s (bands at 284 k-points) on 16 vCPUs (AMD EPYC), summing to 86 s.", "BoltzTraP2, band interpolation and Boltzmann transport (8 atoms, 18 bands, 414 irreducible k-points): 9 s on 4 vCPUs (Intel Xeon).", "BoltzTraP2, band interpolation and search for valleys (8 atoms, 18 bands, 414 irreducible k-points): 5 s on 4 vCPUs (Intel Xeon).", "Together these used 24 vCPU-minutes."]}}